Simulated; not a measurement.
{"title": "On amorphous GaF₃, one Ga atom takes 2 Me₂amd in exchange for the surface's halide", "sort": "ligand exchange", "process": "A model of a step in thermal atomic layer etching. Materials and reagents are varied systematically, so this pair needn't be a known or workable etch.", "surface": "amorphous GaF₃. The reacting atom is one of the top Ga atoms, chosen for its low coordination. It starts with 5 F as neighbours, of which 1 F is terminal.", "notation": "Each energy is that of its equation's right side less the left, so it's negative where energy is released. What isn't in square brackets is a gas. Me₂amd is N,N'-dimethylacetamidinate.", "series": [{"series": "On fluorides and fluorinated surfaces, a metal atom takes 2 Me₂amd in exchange for the surface's halide", "what_changes": "the surface", "here": "amorphous GaF₃"}, {"series": "On surfaces of GaF₃, a metal atom takes 2 Me₂amd in exchange for the surface's halide", "what_changes": "the face or the site", "here": "amorphous GaF₃"}, {"series": "On amorphous GaF₃, one Ga atom takes 2 of an anionic ligand in exchange for the surface's halide", "what_changes": "the ligand", "here": "Me₂amd"}, {"series": "On amorphous GaF₃, one Ga atom takes one Me₂amd after another", "what_changes": "their number", "here": 2}], "method": {"slab": "The slab is the lowest of 16 melts that were quenched within about 25 ps by the learned potential PET-MAD with D3(BJ). Both its sides were relaxed in r²SCAN+rVV10 before its lowest atoms were held. For this record DFT relaxed all but the 37 held atoms of the slab's 96 (Ga₂₄F₇₂), in a periodic cell of 11.80 by 11.80 Å at 90° (1.39 nm²) that is 30 Å high.", "dft": "Plane-wave PAW DFT in our DFT code, with a cutoff of 570 eV (around which the plane waves fade out), the Γ point alone, Gaussian smearing of 0.02 eV and a dipole correction. Each gas is one molecule in a box, at the same cutoff. Structures were converged on r²SCAN+rVV10's own forces, to 0.03 eV/Å unless a doubt says otherwise, by our optimiser, in which a learned potential only chooses the next point. Each energy is then a single point with a search for lower electronic states, magnetic ones included. The values in HSE06-D3(BJ), rev-vdW-DF2, RPBE and ωB97M-V are such single points on r²SCAN+rVV10's structures, and not those methods' own minima or saddles. RPBE has no dispersion term, so can put a state that dispersion binds, as it does a large adsorbed molecule, far too high.", "search": "Each changed surface was searched with the potential PET-MAD-S 1.6, learned from r²SCAN without spin, with D3(BJ) added, in 144 to 672 relaxations from random starts, short hot dynamics, ligands placed anew and hops of anions. Only forms in which every ligand is whole and bonded to the reacting atom, and no other metal atom has moved by over 1.6 Å, were counted. Those counts include a deeper search, from new starts and with more moves of anions, for the surface with 2 Me₂amd on its Ga atom and 2 F fewer and the surface without its Ga atom and 3 F. The vacancy was also searched without the limit on moves. Molecules' shapes and spins were searched with the learned potential OrbMol-v2. DFT relaxed the lowest one or few of each, and its own lowest is given. A lower form may exist."}, "known_errors": ["This sort missed our check against the temperatures at which chlorosilanes and TiCl₄ begin to etch fluoride powders, which tests only an order. Over 17 cases, the energy of an atom's whole removal from one flat face in r²SCAN+rVV10 put 28 of 38 like pairs (74%) in the measured order, where the mark was 75% and chance gives 50%. Those cases rest on seven slabs, and no other ligand or sort of surface was tested.", "A search with twice the effort and another seed led DFT to a form of one of the changed surfaces over 0.1 eV lower in 11 of 46 repeated cases (by up to 1.33 eV). Those repeats were made without any deeper search. On halides, slabs with 1.5 to 2.1 times the atoms changed 12 cases' energies by 0.076 eV on average (2.1% of their mean size), and by at most 0.22. VASP, on the same structures and where it found the same total moments, changed 26 cases' energies by 0.035 eV on average (1.3% of their mean size), and by at most 0.18. A finer k-mesh changed 24 cases' energies by 0.007 eV on average (0.2% of their mean size), and by at most 0.08.", "With two or more ligands on the atom, one search alone can miss a far lower form. ", "Molecules and crystals passed our check of the changes between like cases, against measured or tabulated enthalpies, which include the vibrations that these energies lack. r²SCAN+rVV10's mean errors, with their shares of the enthalpies' mean size, were 0.17 eV (5%) for 19 sublimations of halides, 0.10 eV (9%) for 13 gaseous dimers and adducts, 0.31 eV (33%) for 9 gas reactions that each exchange two to four F for Cl (half of it from InF₃ alone) and 0.33 eV (35%) for 4 reactions that form gaseous acetylacetonates. In the first two groups its values mostly lie above the enthalpies. On r²SCAN+rVV10's structures the four shares were 4, 8, 50 and 52% in HSE06-D3(BJ); 11, 10, 39 and 46% in rev-vdW-DF2; 43, 42, 41 and 53% in RPBE; 4, 5, 35 and 24% in ωB97M-V.", "Energies are electronic ones, extrapolated to no smearing, with no zero-point, thermal or entropy terms and no spin–orbit coupling. They hold for this slab and coverage, and the slab's size wasn't varied for this case.", "These are differences between minima. No barrier was calculated, nor any decomposition of the ligands, and each gas is the one written molecule, though some would condense or form larger ones."], "doubts": ["An amorphous surface has many unlike sites, and this is one site of one small model."], "values": [{"quantity": "energy to take up the last ligand from its acid", "definition": "[the surface with 1 Me₂amd on its Ga atom and 1 F fewer] + H(Me₂amd) → [the surface with 2 Me₂amd on its Ga atom and 2 F fewer] + HF", "eV": {"r²SCAN+rVV10": -0.34, "HSE06-D3(BJ)": -0.32, "rev-vdW-DF2": -0.29, "RPBE": 1.24, "ωB97M-V": -0.43}, "agreement": "The 4 methods with dispersion agree on the sign, and span 0.14 eV, or 41% of r²SCAN+rVV10's value. RPBE, without dispersion, has the opposite sign to r²SCAN+rVV10."}, {"quantity": "energy for the atom to leave with its ligands", "definition": "[the surface with 2 Me₂amd on its Ga atom and 2 F fewer] → [the surface without its Ga atom and 3 F] + GaF(Me₂amd)₂", "eV": {"r²SCAN+rVV10": 3.74, "HSE06-D3(BJ)": 3.38, "rev-vdW-DF2": 3.14, "RPBE": 0.72, "ωB97M-V": 3.76}, "agreement": "The 4 methods with dispersion agree on the sign, and span 0.62 eV, or 17% of r²SCAN+rVV10's value. RPBE, without dispersion, has the same sign as r²SCAN+rVV10."}, {"quantity": "energy for the atom to leave as its plain halide", "definition": "[the starting surface] → [the surface without its Ga atom and 3 F] + GaF₃", "eV": {"r²SCAN+rVV10": 3.1, "HSE06-D3(BJ)": 2.78, "rev-vdW-DF2": 2.46, "RPBE": 1.69, "ωB97M-V": 2.98}, "agreement": "The 4 methods with dispersion agree on the sign, and span 0.64 eV, or 21% of r²SCAN+rVV10's value. RPBE, without dispersion, has the same sign as r²SCAN+rVV10."}, {"quantity": "energy of the whole removal from this site", "definition": "[the starting surface] + 2 H(Me₂amd) → [the surface without its Ga atom and 3 F] + GaF(Me₂amd)₂ + 2 HF", "eV": {"r²SCAN+rVV10": 2.63, "HSE06-D3(BJ)": 2.23, "rev-vdW-DF2": 2.05, "RPBE": 1.66, "ωB97M-V": 2.53}, "agreement": "The 4 methods with dispersion agree on the sign, and span 0.58 eV, or 22% of r²SCAN+rVV10's value. RPBE, without dispersion, has the same sign as r²SCAN+rVV10."}, {"quantity": "energy of the vacancy's healing", "definition": "[the surface without its Ga atom and 3 F] → [the surface without its Ga atom and 3 F, with its other metal atoms free to change sites]", "eV": {"HSE06-D3(BJ)": 0.04, "rev-vdW-DF2": -0.03, "RPBE": 0.35}}], "notes": ["The energies of leaving and removal are to the vacancy at the atom's own site. Adding the energy of healing gives them once its neighbours have moved."], "states": {"about": "All of these are r²SCAN+rVV10's, unless a key names another method. An atom's number is its place in the cell, and a bonded neighbour is any atom within about 1.3 times the sum of the covalent radii. A slab's gap and edges are those of the whole thin slab at its k-points, surface states and underside included, so they aren't the material's own. Where a molecule has no bound empty level, its LUMO is a state of its box. The dipole is the whole cell's, and is positive where its positive end is on top. Numbers differ from state to state. Positions are those of the reacting atom, its ligands and their bonded neighbours, or of the atoms around a vacancy, with the vacuum along +z.", "each": [{"state": "the starting surface", "formula": "Ga₂₄F₇₂", "bonded_neighbours_Å": {"Ga78": "F61 1.71, F7 1.83, F3 1.85, F26 1.97, F21 2.09"}, "bonds_that_tie_it_to_the_surface_Å": {"Ga78": [1.83, 1.85, 1.97, 2.09]}, "bader_charges_e": {"Ga78": 2.18}, "gap_eV": {"r²SCAN+rVV10": 4.3, "HSE06-D3(BJ)": 5.83}, "band_edges_from_the_vacuum_eV": {"r²SCAN+rVV10": {"highest_filled": -9.67, "lowest_empty": -5.37}, "HSE06-D3(BJ)": {"highest_filled": -10.86, "lowest_empty": -5.03}}, "dipole_e_Å": -0.21, "positions_Å": "F3 10.85 13.20 14.42; F7 8.50 12.63 12.60; F21 9.53 10.95 14.22; F26 8.63 14.87 13.99; F61 8.07 12.76 15.72; Ga78 9.02 12.97 14.32"}, {"state": "the surface with 1 Me₂amd on its Ga atom and 1 F fewer", "formula": "Ga₂₄C₄H₉N₂F₇₁", "other_starts_relaxed_by_dft_lie_higher_by_eV": [0.01, 0.02, 0.04], "bonded_neighbours_Å": {"Ga77": "F7 1.88, F3 1.94, F26 2.11, F21 2.19, N100 1.94, N96 1.97, C98 2.38"}, "bonds_that_tie_it_to_the_surface_Å": {"Ga77": [1.88, 1.94, 2.11, 2.19]}, "ligands'_bonds_to_metal_atoms_Å": ["Me₂amd: N96–Ga77 1.97, C98–Ga77 2.38, N100–Ga77 1.94"], "rise_from_its_starting_place_Å": 0.19, "bader_charges_e": {"Ga77": 2.03, "N96": -1.33, "N100": -1.32, "sum over the ligands": -0.4}, "gap_eV": {"r²SCAN+rVV10": 1.78, "HSE06-D3(BJ)": 2.75}, "dipole_e_Å": 0.91}, {"state": "the surface with 2 Me₂amd on its Ga atom and 2 F fewer", "formula": "Ga₂₄C₈H₁₈N₄F₇₀", "other_starts_relaxed_by_dft_lie_higher_by_eV": [0.15, 0.34, 0.36], "bonded_neighbours_Å": {"Ga76": "N95 1.93, N114 1.95, N110 2.01, F6 1.94, F25 2.02, C112 2.41"}, "bonds_that_tie_it_to_the_surface_Å": {"Ga76": [1.94, 2.02]}, "ligands'_bonds_to_metal_atoms_Å": ["Me₂amd: N95–Ga76 1.93, N99–Ga87 1.90", "Me₂amd: N110–Ga76 2.01, N114–Ga76 1.95"], "rise_from_its_starting_place_Å": 0.6, "bader_charges_e": {"Ga76": 1.93, "N95": -1.31, "N99": -1.34, "N110": -1.34, "N114": -1.33, "sum over the ligands": -0.81}, "gap_eV": {"r²SCAN+rVV10": 1.73, "HSE06-D3(BJ)": 2.7}, "band_edges_from_the_vacuum_eV": {"r²SCAN+rVV10": {"highest_filled": -5.34, "lowest_empty": -3.62}, "HSE06-D3(BJ)": {"highest_filled": -5.94, "lowest_empty": -3.24}}, "dipole_e_Å": 1.1, "positions_Å": "F6 8.24 12.92 13.11; F25 7.93 15.26 14.30; Ga76 7.71 13.36 14.92; Ga87 12.07 12.89 13.31; N95 9.17 12.95 16.11; C96 8.65 12.27 17.30; C97 10.40 12.64 15.69; C98 11.13 11.51 16.34; N99 11.05 13.41 14.82; C100 10.69 14.84 14.74; H101 9.34 12.41 18.14; H102 8.50 11.21 17.13; H103 7.70 12.73 17.57; H104 11.40 11.82 17.35; H105 12.06 11.31 15.82; H106 10.54 10.60 16.40; H107 10.24 15.16 15.68; H108 11.61 15.40 14.59; H109 10.02 15.06 13.93; N110 6.45 11.81 15.12; C111 6.38 10.37 14.98; C112 5.56 12.59 15.70; C113 4.19 12.22 16.14; N114 6.04 13.84 15.82; C115 5.24 14.98 16.18; H116 6.77 10.08 14.01; H117 5.36 10.00 15.08; H118 7.01 9.88 15.73; H119 4.01 12.58 17.16; H120 3.45 12.72 15.50; H121 4.01 11.15 16.11; H122 4.82 14.89 17.19; H123 4.42 15.16 15.48; H124 5.88 15.87 16.17"}, {"state": "H(Me₂amd)", "formula": "C₄H₁₀N₂", "other_starts_relaxed_by_dft_lie_higher_by_eV": [0.05], "bonded_neighbours_Å": {"H1": "N2 1.00"}, "bader_charges_e": {"H1": 0.39, "N6": -1.24}}, {"state": "HF", "formula": "HF", "bonded_neighbours_Å": {"H1": "F2 0.92"}, "bader_charges_e": {"H1": 0.72, "F2": -0.72}}, {"state": "the surface without its Ga atom and 3 F", "formula": "Ga₂₃F₆₉", "other_starts_relaxed_by_dft_lie_higher_by_eV": [0.23, 0.3, 0.41, 0.44], "bonded_neighbours_Å": {"F7": "Ga89 1.86, Ga78 1.90", "Ga89": "F20 1.72, F7 1.86, F27 1.88, F69 1.89, F19 1.99", "F20": "Ga89 1.72", "Ga85": "F19 1.84, F14 1.89, F2 1.89, F27 1.91, F42 1.91, F36 1.92", "F58": "Ga88 1.86, Ga91 2.01", "Ga88": "F58 1.86, F56 1.89, F51 1.90, F52 1.90, F45 1.91, F43 1.96", "Ga92": "F10 1.86, F34 1.87, F14 1.88, F21 1.88, F68 1.89, F35 1.91", "Ga91": "F3 1.72, F35 1.82, F56 1.90, F9 1.92, F58 2.01"}, "gap_eV": {"r²SCAN+rVV10": 4.92, "HSE06-D3(BJ)": 6.46}, "dipole_e_Å": 0.08, "positions_Å": "F7 -3.28 12.75 12.70; F20 -2.81 10.22 14.37; F58 -3.28 16.38 13.69; Ga85 0.28 12.53 12.82; Ga88 -4.76 16.15 12.58; Ga89 -2.33 11.18 13.03; Ga91 -2.24 17.69 12.59; Ga92 -0.26 15.35 10.89"}, {"state": "GaF(Me₂amd)₂", "formula": "GaC₈H₁₈N₄F", "bonded_neighbours_Å": {"Ga1": "F2 1.77, N18 1.96, N7 1.96, N22 2.09, N3 2.09, C20 2.45, C5 2.45"}, "bader_charges_e": {"Ga1": 1.9, "F2": -0.77, "N3": -1.32, "N7": -1.33, "N18": -1.33, "N22": -1.32}, "homo_lumo_gap_eV": {"r²SCAN+rVV10": 4.4, "HSE06-D3(BJ)": 4.86}, "positions_Å": "Ga1 9.34 10.39 9.50; F2 9.04 11.67 8.31; N3 8.62 11.27 11.25; C4 7.52 11.95 11.88; C5 9.84 11.25 11.74; C6 10.27 11.78 13.07; N7 10.70 10.69 10.88; C8 12.08 10.43 11.17; H9 7.20 11.46 12.81; H10 7.73 13.00 12.10; H11 6.67 11.93 11.20; H12 10.99 12.59 12.94; H13 10.76 11.00 13.64; H14 9.42 12.16 13.64; H15 12.53 9.91 10.33; H16 12.66 11.35 11.34; H17 12.22 9.79 12.06; N18 8.29 8.73 9.37; C19 7.11 8.10 9.90; C20 9.15 8.14 8.54; C21 8.93 6.77 7.99; N22 10.19 8.91 8.30; C23 11.22 8.60 7.34; H24 6.38 7.85 9.12; H25 7.34 7.18 10.45; H26 6.63 8.79 10.59; H27 8.77 6.06 8.80; H28 9.76 6.44 7.38; H29 8.02 6.76 7.38; H30 11.87 9.46 7.23; H31 11.84 7.75 7.64; H32 10.81 8.38 6.34"}, {"state": "GaF₃", "formula": "GaF₃", "bonded_neighbours_Å": {"Ga1": "F4 1.72, F2 1.72, F3 1.72"}, "bader_charges_e": {"Ga1": 2.07, "F4": -0.69}}, {"state": "the surface without its Ga atom and 3 F, with its other metal atoms free to change sites", "formula": "Ga₂₃F₆₉", "other_starts_relaxed_by_dft_lie_higher_by_eV": [0.0, 0.36, 0.37, 0.51], "bonded_neighbours_Å": {"F3": "Ga85 1.89, Ga89 1.92", "F7": "Ga89 1.87, Ga78 1.89", "Ga89": "F20 1.72, F7 1.87, F36 1.90, F3 1.92, F69 1.92", "F20": "Ga89 1.72", "F58": "Ga88 1.88, Ga91 1.97", "Ga88": "F58 1.88, F51 1.88, F56 1.90, F45 1.91, F52 1.92, F43 1.93", "Ga79": "F36 1.85, F32 1.90, F48 1.90, F33 1.91, F19 1.94, F27 2.00", "Ga92": "F34 1.86, F10 1.87, F21 1.87, F14 1.88, F68 1.88, F35 1.92"}, "gap_eV": {"r²SCAN+rVV10": 4.79, "HSE06-D3(BJ)": 6.33}, "dipole_e_Å": 0.28}]}, "run_times": ["r²SCAN+rVV10 relaxation in our DFT code, with the learned potential PET-MAD choosing the steps, 19 runs (92 to 124 atoms): 38 to 183 s each on 16 vCPUs (AMD EPYC, Intel Xeon).", "r²SCAN+rVV10 single point in our DFT code, with a search for lower electronic states, 19 runs (92 to 124 atoms): 47 to 255 s each on 16 vCPUs (AMD EPYC, Intel Xeon).", "search for low forms with the learned potential PET-MAD and D3(BJ), 8 runs (92 to 124 atoms): 1,043 to 5,409 s each on 16 vCPUs (AMD EPYC, Intel Xeon).", "rev-vdW-DF2 single point in our DFT code, with a search for lower electronic states, 5 runs (92 to 124 atoms): 33 to 114 s each on 16 vCPUs (AMD EPYC, AMD EPYC 9755, Intel Xeon).", "RPBE single point in our DFT code, with a search for lower electronic states, 5 runs (92 to 124 atoms): 45 to 163 s each on 16 vCPUs (Intel Xeon, Intel Xeon Platinum 8259CL).", "HSE06-D3(BJ) single point in our DFT code, with a search for lower electronic states, 4 runs (92 to 124 atoms): 14 to 28 s each on one H100.", "ωB97M-V single point in our DFT code, with a search for lower electronic states, 4 runs (92 to 124 atoms): 26 to 45 s each on one H100.", "HSE06-D3(BJ) single point in our DFT code, with a search for lower electronic states (110 atoms): 288 s on 16 vCPUs (AMD EPYC).", "ωB97M-V single point in our DFT code, with a search for lower electronic states (110 atoms): 1,652 s on 16 vCPUs (Intel Xeon).", "search for a molecule's low forms with the learned potential OrbMol-v2, 4 runs (2 to 32 atoms): 16 to 172 s each on 8 vCPUs (AMD EPYC).", "r²SCAN+rVV10 relaxation of a molecule in our DFT code, with the learned potential OrbMol-v2 choosing the steps, 5 runs (2 to 32 atoms): 12 to 82 s each on 16 vCPUs (AMD EPYC).", "r²SCAN+rVV10 single point of a molecule in our DFT code, with a search for lower electronic states, 4 runs (2 to 16 atoms): 29 to 47 s each on 8 vCPUs (AMD EPYC).", "rev-vdW-DF2 single point of a molecule in our DFT code, with a search for lower electronic states, 3 runs (2 to 16 atoms): 18 to 47 s each on 8 vCPUs (AMD EPYC).", "RPBE single point of a molecule in our DFT code, with a search for lower electronic states, 3 runs (2 to 16 atoms): 9 to 29 s each on 8 vCPUs (AMD EPYC).", "HSE06-D3(BJ) single point of a molecule in our DFT code, with a search for lower electronic states, 2 runs (16 to 32 atoms): 27 to 167 s each on 16 vCPUs (AMD EPYC, AMD EPYC 9755).", "ωB97M-V single point of a molecule in our DFT code, with a search for lower electronic states, 2 runs (16 to 32 atoms): 129 to 785 s each on 16 vCPUs (AMD EPYC, Intel Xeon).", "HSE06-D3(BJ) single point of a molecule in our DFT code, with a search for lower electronic states, 2 runs (2 to 4 atoms): 19 to 23 s each on 8 vCPUs (AMD EPYC).", "ωB97M-V single point of a molecule in our DFT code, with a search for lower electronic states, 2 runs (2 to 4 atoms): 61 to 66 s each on 8 vCPUs (AMD EPYC).", "r²SCAN+rVV10 single point of a molecule in our DFT code, with a search for lower electronic states (32 atoms): 63 s on 16 vCPUs (AMD EPYC).", "rev-vdW-DF2 single point of a molecule in our DFT code, with a search for lower electronic states (32 atoms): 87 s on 16 vCPUs (AMD EPYC 9755).", "RPBE single point of a molecule in our DFT code, with a search for lower electronic states (32 atoms): 81 s on 16 vCPUs (Intel Xeon)."]}